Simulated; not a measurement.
{"material": "amorphous Hf₀.₇Ta₀.₃O₂.₁₅ on SiGe₃", "family": "amorphous insulators on silicon, germanium and other cubic channels", "design": {"channel": "SiGe3", "host": "Hf", "guest": "Ta", "share": 0.3, "nitrogen": 0}, "what": "one cell of amorphous Hf₀.₇Ta₀.₃O₂.₁₅", "formula": "Hf23Ta10O71", "method": "Quenched from the melt with the learned potential PET-MAD, which also gave the vibrations, and relaxed with its cell in r²SCAN (our DFT code). The gap with vibrations is from one snapshot, so its difference from the gap at rest is noisy. A gap is at Γ. It passes over one filled level for every 20 anions, and up to as many empty ones that are spread over fewer than ten atoms. The optical permittivity is from r²SCAN in VASP.", "check_against_measurements": {"summary": "This method failed its check, against internal photoemission from one group on 12 channels and photoemission from seven groups on silicon. Between channels, a change in the insulator's conduction edge over the channel's valence edge was 0.68 eV off (root mean square), where 0.5 was allowed and predicting no change gives 0.70. A change of insulator was 0.69 eV off for electrons, against 0.64, and 0.87 for holes, against 0.92. Without silica, both were about twice as far off as predicting no change. Against internal photoemission, the conduction edges of insulators other than silica lay 0.5 eV too low on silicon, on average, and 0.5 eV too high on germanium. Barriers for holes were 0.7 eV too high on average, and Al₂O₃'s and HfO₂'s on silicon 0.9 to 2.3 eV too high. Nine of the alloy channels weren't compared, SiGe among them. The channel's gap, which the barrier for electrons subtracts, is unchecked, as are the density, the permittivity and the bonds.", "properties": {}}, "caveats": ["By our own rule, a cell is partly crystallised if its cations' strongest Bragg peak is over half a perfect crystal's. Glassy ones have 0.15 to 0.4 of it, and some lie between.", "The hybrid's gaps of these glasses can miss those of real films by about 2 eV either way. Silica's is 9.9 eV against a measured 8.9 (Afanas'ev and Stesmans, 2000)."], "quench_ps": 13.8, "partly_crystallised": false, "density_g_cm3": 8.613, "optical_permittivity_zz": 4.187, "gap_ev": {"r2scan": 4.216, "hse06": 5.328, "dielectric_dependent_pbe0": 5.992, "dielectric_dependent_pbe0_with_vibrations": 5.441}, "cations": {"Hf": {"anions_around": 6.304, "median_bond_angstrom": 2.097}, "Ta": {"anions_around": 6.6, "median_bond_angstrom": 2.014}}, "largest_force_left_ev_angstrom": 0.042, "structure_from_learned_potential": {"lattice_angstrom": [[11.096, 0.0, 0.0], [0.0, 11.096, 0.0], [0.0, 0.0, 11.096]], "sites_fractional": [["O", 0.2018, 0.9598, 0.5778], ["O", 0.3481, 0.131, 0.607], ["Hf", 0.4257, 0.2693, 0.7211], ["O", 0.5406, 0.763, 0.3651], ["Hf", 0.1987, 0.1349, 0.4907], ["O", 0.1764, 0.3081, 0.4495], ["O", 0.2279, 0.8993, 0.3226], ["O", 0.7781, 0.3192, 0.9931], ["O", 0.5794, 0.9359, 0.2017], ["O", 0.7678, 0.5134, 0.5618], ["O", 0.511, 0.6572, 0.7568], ["O", 0.214, 0.3383, 0.1423], ["Hf", 0.8413, 0.4692, 0.385], ["O", 0.9805, 0.3517, 0.0517], ["O", 0.2416, 0.7034, 0.9611], ["Hf", 0.393, 0.0542, 0.9957], ["Hf", 0.219, 0.7708, 0.1176], ["O", 0.6889, 0.35, 0.4383], ["Ta", 0.1027, 0.8439, 0.4698], ["O", 0.0178, 0.1587, 0.1548], ["Hf", 0.808, 0.7431, 0.9354], ["O", 0.5639, 0.2835, 0.856], ["Hf", 0.0218, 0.9456, 0.9249], ["Hf", 0.5535, 0.8309, 0.7927], ["O", 0.4104, 0.9116, 0.8725], ["Ta", 0.2733, 0.3397, 0.3134], ["O", 0.8626, 0.9022, 0.016], ["O", 0.648, 0.6338, 0.9617], ["O", 0.3151, 0.3949, 0.6623], ["O", 0.5848, 0.5399, 0.2791], ["O", 0.4357, 0.2315, 0.0445], ["O", 0.7715, 0.7601, 0.7549], ["O", 0.7805, 0.1186, 0.082], ["Hf", 0.8753, 0.6492, 0.6194], ["O", 0.0807, 0.4979, 0.9261], ["O", 0.6471, 0.9594, 0.6986], ["Ta", 0.3825, 0.5521, 0.6742], ["Hf", 0.708, 0.5705, 0.133], ["O", 0.9863, 0.8069, 0.6051], ["O", 0.0392, 0.1314, 0.8989], ["O", 0.5812, 0.0658, 0.0001], ["Hf", 0.3655, 0.3951, 0.0331], ["Hf", 0.812, 0.9153, 0.6324], ["O", 0.9488, 0.573, 0.7671], ["Hf", 0.5469, 0.0403, 0.5563], ["O", 0.8552, 0.5749, 0.0141], ["O", 0.7944, 0.6244, 0.3049], ["Hf", 0.5745, 0.3574, 0.3006], ["O", 0.421, 0.5893, 0.5169], ["O", 0.4253, 0.3141, 0.3909], ["O", 0.9019, 0.9991, 0.782], ["O", 0.7229, 0.7595, 0.1411], ["Ta", 0.9141, 0.4472, 0.8955], ["Hf", 0.1215, 0.6457, 0.8437], ["O", 0.1739, 0.9313, 0.8185], ["O", 0.9718, 0.3156, 0.8079], ["O", 0.2418, 0.6367, 0.7098], ["O", 0.9967, 0.7871, 0.3572], ["O", 0.1001, 0.9104, 0.0883], ["Ta", 0.8676, 0.2575, 0.1491], ["O", 0.7764, 0.41, 0.2103], ["O", 0.9973, 0.4443, 0.3054], ["O", 0.8056, 0.945, 0.2618], ["Ta", 0.3024, 0.9856, 0.7239], ["Hf", 0.4213, 0.5978, 0.3361], ["O", 0.6547, 0.8638, 0.9427], ["O", 0.4017, 0.4869, 0.8796], ["O", 0.1903, 0.7073, 0.4668], ["O", 0.2597, 0.156, 0.3067], ["O", 0.451, 0.0151, 0.4123], ["Hf", 0.585, 0.497, 0.8652], ["O", 0.7529, 0.4486, 0.7976], ["Hf", 0.8688, 0.0604, 0.3873], ["Hf", 0.0857, 0.5985, 0.3441], ["O", 0.438, 0.9056, 0.6494], ["Hf", 0.1582, 0.0363, 0.2134], ["O", 0.3538, 0.1239, 0.8245], ["Hf", 0.4256, 0.8915, 0.2912], ["O", 0.6185, 0.2307, 0.1893], ["O", 0.2222, 0.1167, 0.0513], ["O", 0.0584, 0.041, 0.3833], ["Ta", 0.1211, 0.2512, 0.0037], ["O", 0.5362, 0.4344, 0.6871], ["O", 0.5744, 0.4274, 0.0439], ["Ta", 0.6236, 0.2385, 0.0157], ["O", 0.3631, 0.7198, 0.2214], ["O", 0.9921, 0.7688, 0.887], ["O", 0.7085, 0.0016, 0.4763], ["O", 0.3402, 0.9436, 0.1309], ["O", 0.5658, 0.2113, 0.6151], ["O", 0.1088, 0.6549, 0.1786], ["O", 0.9674, 0.5754, 0.4862], ["Hf", 0.6952, 0.36, 0.6283], ["O", 0.0988, 0.1738, 0.6404], ["O", 0.9142, 0.0489, 0.564], ["Hf", 0.7208, 0.7913, 0.3355], ["O", 0.8555, 0.2209, 0.3203], ["O", 0.2421, 0.3164, 0.9132], ["O", 0.7736, 0.7753, 0.5116], ["Ta", 0.706, 0.9523, 0.0898], ["O", 0.4022, 0.4425, 0.2094], ["O", 0.8206, 0.2367, 0.6581], ["Ta", 0.9571, 0.1593, 0.7243], ["O", 0.2492, 0.5123, 0.3521]]}, "structure_after_r2scan": {"lattice_angstrom": [[11.037, -0.035, -0.085], [-0.035, 11.351, -0.002], [-0.085, -0.002, 10.851]], "sites_fractional": [["O", 0.1912, 0.9615, 0.5724], ["O", 0.3461, 0.124, 0.6064], ["Hf", 0.4159, 0.2659, 0.7202], ["O", 0.5698, 0.7711, 0.3319], ["Hf", 0.1916, 0.143, 0.4893], ["O", 0.1935, 0.3124, 0.4467], ["O", 0.1735, 0.8925, 0.317], ["O", 0.7836, 0.327, 0.9839], ["O", 0.5394, 0.9622, 0.138], ["O", 0.7661, 0.5088, 0.5641], ["O", 0.5136, 0.6526, 0.7583], ["O", 0.2234, 0.333, 0.1331], ["Hf", 0.8426, 0.4675, 0.3916], ["O", 0.9866, 0.3555, 0.06], ["O", 0.2228, 0.7056, 0.9923], ["Hf", 0.4022, 0.0455, 0.0112], ["Hf", 0.1919, 0.7776, 0.1514], ["O", 0.692, 0.346, 0.4339], ["Ta", 0.0862, 0.8585, 0.4753], ["O", 0.0212, 0.1613, 0.1379], ["Hf", 0.8064, 0.7422, 0.9459], ["O", 0.5453, 0.297, 0.8591], ["Hf", 0.023, 0.938, 0.9163], ["Hf", 0.5523, 0.8261, 0.7911], ["O", 0.4099, 0.9083, 0.8763], ["Ta", 0.2907, 0.3295, 0.3065], ["O", 0.8565, 0.9092, 0.0043], ["O", 0.6511, 0.6285, 0.9689], ["O", 0.3143, 0.397, 0.657], ["O", 0.5947, 0.5375, 0.2838], ["O", 0.4508, 0.22, 0.0621], ["O", 0.7644, 0.7587, 0.7613], ["O", 0.7941, 0.1246, 0.0499], ["Hf", 0.8637, 0.6484, 0.627], ["O", 0.0898, 0.4923, 0.9299], ["O", 0.6439, 0.9547, 0.6992], ["Ta", 0.3821, 0.5502, 0.6764], ["Hf", 0.7181, 0.5706, 0.1386], ["O", 0.974, 0.8078, 0.613], ["O", 0.0545, 0.1174, 0.8882], ["O", 0.5962, 0.0771, 0.9584], ["Hf", 0.3769, 0.3804, 0.0258], ["Hf", 0.8095, 0.9131, 0.63], ["O", 0.9505, 0.5685, 0.7716], ["Hf", 0.5457, 0.0384, 0.5583], ["O", 0.863, 0.5705, 0.0161], ["O", 0.8109, 0.6216, 0.3065], ["Hf", 0.5864, 0.3567, 0.281], ["O", 0.4221, 0.6006, 0.5167], ["O", 0.4454, 0.299, 0.3779], ["O", 0.8974, 0.9992, 0.782], ["O", 0.7455, 0.7533, 0.1387], ["Ta", 0.9165, 0.4466, 0.9002], ["Hf", 0.1233, 0.6435, 0.8564], ["O", 0.1745, 0.9162, 0.812], ["O", 0.9907, 0.3052, 0.8327], ["O", 0.2443, 0.6338, 0.7196], ["O", 0.9263, 0.8745, 0.383], ["O", 0.0838, 0.9145, 0.0895], ["Ta", 0.8692, 0.2571, 0.1462], ["O", 0.7823, 0.4112, 0.2126], ["O", 0.0016, 0.4266, 0.3274], ["O", 0.7621, 0.9649, 0.2422], ["Ta", 0.3062, 0.9818, 0.7295], ["Hf", 0.4304, 0.5971, 0.3343], ["O", 0.6469, 0.8561, 0.9451], ["O", 0.4013, 0.492, 0.8823], ["O", 0.1584, 0.7168, 0.4732], ["O", 0.2673, 0.1542, 0.3054], ["O", 0.4548, 0.0002, 0.4072], ["Hf", 0.5861, 0.4987, 0.8655], ["O", 0.7527, 0.4491, 0.7975], ["Hf", 0.8683, 0.0529, 0.3851], ["Hf", 0.1002, 0.5685, 0.3689], ["O", 0.4329, 0.9014, 0.6464], ["Hf", 0.1534, 0.0453, 0.2056], ["O", 0.3635, 0.1147, 0.8287], ["Hf", 0.447, 0.8888, 0.2738], ["O", 0.6558, 0.2272, 0.1803], ["O", 0.228, 0.118, 0.0433], ["O", 0.0573, 0.0715, 0.3797], ["Ta", 0.1202, 0.2526, 0.9866], ["O", 0.5347, 0.4343, 0.6828], ["O", 0.5799, 0.4203, 0.0495], ["Ta", 0.6335, 0.2379, 0.0039], ["O", 0.3502, 0.7284, 0.2466], ["O", 0.9886, 0.7626, 0.8932], ["O", 0.7092, 0.0018, 0.4802], ["O", 0.3149, 0.9415, 0.1435], ["O", 0.5633, 0.2079, 0.6198], ["O", 0.0811, 0.6644, 0.2236], ["O", 0.9653, 0.5814, 0.4933], ["Hf", 0.6906, 0.3569, 0.6267], ["O", 0.0967, 0.1845, 0.6395], ["O", 0.9137, 0.0536, 0.5677], ["Hf", 0.7552, 0.7905, 0.3317], ["O", 0.8614, 0.2112, 0.3133], ["O", 0.2551, 0.3052, 0.8993], ["O", 0.7581, 0.7653, 0.5205], ["Ta", 0.7079, 0.9717, 0.0697], ["O", 0.4104, 0.4398, 0.2059], ["O", 0.8213, 0.2436, 0.674], ["Ta", 0.9575, 0.1568, 0.7265], ["O", 0.268, 0.504, 0.3549]]}, "run_times": ["r²SCAN and HSE06 on the channel's crystal in our DFT code (8 atoms): 227 s on 16 vCPUs (AMD EPYC).", "melt, quench and vibrations of the glass with PET-MAD, 6 runs (104 atoms): 1,465 to 3,469 s each on 4 vCPUs (AMD EPYC, Intel Xeon).", "r²SCAN relaxation of the glass in our DFT code, 6 runs (104 atoms): 164 to 480 s each on 16 vCPUs (AMD EPYC).", "levels of the glass in our DFT code, once with HSE06 and twice with dielectric-dependent PBE0, 6 runs (104 atoms): 425 to 805 s each on 16 vCPUs (AMD EPYC, Intel Xeon).", "melt and quench of the insulator on the channel with PET-MAD, 10 runs (230 atoms): 568 to 1,726 s each on 16 vCPUs (AMD EPYC, Intel Xeon).", "r²SCAN relaxation of the stack in our DFT code, 10 runs (230 atoms): 247 to 760 s each on 16 vCPUs (Intel Xeon)."]}